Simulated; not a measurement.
{"fragment": "Cl2", "formula": "Cl2", "face": "NiSi(010)", "about": "Part of a network of reactions for the thermal atomic layer deposition of NiSi on itself. The slab was cut from the crystal at rev-vdW-DF2's lattice (a = 5.156, b = 3.364, c = 5.600 Å), and is 6.7 Å thick, with its lowest 40% of atoms held and Ni and Si outermost. In rev-vdW-DF2 its surface energy is 16% above that of the lowest face that was tried, (111), at chemical potentials midway between those of the film's equilibria with its two neighbouring solids. In rev-vdW-DF2's tests of this slab with Cl, CO and an adatom, a finer k-mesh than the energies' moved an energy of adsorption by up to 0.01 eV (0.9%), a wider cell (where the site was the same) by 0.05 eV (3.9%), and more held layers by 0.03 eV (2.3%), where the percentages are of those energies' mean size. Large adsorbates in the wide cell also shift the top atoms sideways, by up to 0.5 Å, which those tests don't cover. ", "method": "Plane-wave PAW DFT. rev-vdW-DF2 made the structures and vibrations, from starts that learned potentials proposed, and r²SCAN+rVV10, optB88-vdW and RPBE are single points on those structures. optB88-vdW is close kin to rev-vdW-DF2, so their agreement shows little, and RPBE has no dispersion, so it binds large fragments too weakly. A star marks what is adsorbed. Each fragment is alone in its cell on a clean face, where a film that grows is crowded and rough. Energies are electronic, with no zero-point energy unless they say so. The slab is Ni40Si40, with its lowest 32 atoms held, in a cell of 1.16 nm² by 22.5 Å, with a dipole correction. Its k-mesh is 2×2 shifted for structures and 3×3 shifted for energies, which are extrapolated from a Gaussian smearing of 0.2 eV. Each energy had a search for lower electronic states. rev-vdW-DF2's also tested for a magnet, and the other methods have spin only where it found one. Free molecules and solids were relaxed in rev-vdW-DF2 too, in cells and meshes of their own, and each method has one cutoff for them and the slab. Atoms count as bonded within 1.22 times the sum of their covalent radii plus 0.1 Å, and hollows of different stacking aren't told apart. Wavenumbers are with the slab held still, so by the reduced mass the stretch of a bond to one of its atoms is too low, by up to about half where that atom is much the lighter.", "search": "The learned potential PET-MAD relaxed 40 starts, which were made by docking it at random sites. Another learned potential relaxed 48 more starts. DFT relaxed 2 of the proposed structures.", "known_errors": ["Against 9 binding energies of H, O and small molecules on Ru, Rh and Ir, derived from measurements, the mean absolute error was 0.33 eV (29% of the mean size) in rev-vdW-DF2, 0.49 (43%) in r²SCAN+rVV10, 0.33 (29%) in optB88-vdW and 0.29 (25%) in RPBE. In rev-vdW-DF2, all of them were too strong. RPBE's error is mostly that of NH₃ and two alkanes, which it binds too weakly or not at all. In rev-vdW-DF2, 7 differences between them of over 0.2 eV (0.61 on average) were 25% off, and 100% had the right sign. So rev-vdW-DF2 missed our pass mark (0.2 eV and 25%, with differences under 50% off and 85% right in sign). Trends between faces are barely tested. No measured case had a halogen, a precursor or a large ligand, or was on Mo or a compound.", "A random 75 early fragments were searched again, about three times as hard and from another seed. In rev-vdW-DF2 that found a state over 0.1 eV lower (3% of a mean formation energy) in 6 of them, by at most 0.8 eV. The larger ones among them had had about 50 to 65 starts on PET-MAD, where later ones have 112."], "first_starts_that_became_something_else_on_PET-MAD": {"2 Cl*": 40}, "outcome": "No minimum was found in which it stays whole. In rev-vdW-DF2 the lowest of its starts relaxed to 2 Cl*.", "run_times": ["a search for a fragment's poses with the learned potential PET-MAD (82 atoms): 192 s on 16 vCPUs (Intel Xeon).", "relaxations with a learned potential, and not DFT (82 atoms): 11 s on one shared H100.", "rev-vdW-DF2 relaxation of a slab, 3 runs (80 to 82 atoms): 40 to 506 s each on 16 vCPUs (AMD EPYC, Intel Xeon).", "rev-vdW-DF2 single point on a slab, with a search for lower electronic states, 2 runs (80 atoms): 25 to 288 s each on 16 vCPUs (AMD EPYC, Intel Xeon).", "r²SCAN+rVV10 single point on a slab, with a search for lower electronic states (80 atoms): 243 s on 16 vCPUs (Intel Xeon).", "optB88-vdW single point on a slab, with a search for lower electronic states (80 atoms): 48 s on 16 vCPUs (Intel Xeon).", "RPBE single point on a slab, with a search for lower electronic states (80 atoms): 28 s on 16 vCPUs (AMD EPYC)."]}